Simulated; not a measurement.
{"formula": "K2Pu2VS6", "space_group": "C2/m", "property": "relaxed structure and formation energy", "method": {"name": "r²SCAN+rVV10", "program": "dft", "known_error": "On compounds of Pa to Cm in our tests, with or without rVV10, it missed over 50 measured formation enthalpies by 0.07 to 0.08 eV per atom and 147 volumes by 2.2% on average."}, "notes": ["A learned potential took the relaxation's first steps, and DFT finished it. No distortion of lower symmetry was looked for, except any that an order of spins or orbitals brings, so the crystal may be unstable against one.", "The values with spin–orbit coupling rest on a further run, with no atom moved and the spins started along c. All the others leave it out. With Pa to Cm we haven't tested the coupling's effect on the formation energy against measurement, and it can differ much between functionals and between programs.", "The hull is built from a list of measured and predicted phases of these elements, in the same method. Most of those were relaxed by a learned potential and then loosely by DFT, which in a few left the potential's cell as it was.", "In our tests the cohesive energies of 22 transition metals missed by 0.4 eV per atom on average, and a compound carries its elements' errors in proportion.", "In our tests the cohesive energies of Th to Cm missed by up to 1 eV per atom.", "The density takes Pu's mass number as 244.", "A label such as S1 counts that element's sites, in the structure's order.", "Our list of phases has no other structure of this formula, so none was compared.", "A partly filled 5f shell has several states in r²SCAN, and a calculation can end in one that is up to 0.1 eV per atom above the lowest, with another gap and another ranking of the magnetic orders.", "The moments on plutonium are the spins alone, without the orbital moment, which opposes the spin and is usually as large or larger. The real moments on plutonium, and their order, may be quite different, or they may vanish. With five 5f electrons plutonium's real moment is about 1 μB at most, and with six it is zero, so a larger spin here doesn't mean a larger real moment.", "Plutonium has no stable isotope, so this crystal is radioactive.", "Its two gaps alone don't show whether spin–orbit coupling has inverted the bands.", "Without a U, r²SCAN+rVV10 can turn an insulating sulfide or selenide with moments into a metal, as r²SCAN did GaV₄S₈ in our tests, though most such metals had no gap in HSE06 either.", "r²SCAN+rVV10 can give a metal moments that are too large, or that the real one lacks, and can choose the wrong order."], "caution": "Some of these results are doubtful; see the notes after them.", "values": {"formation_energy_eV_per_atom": -1.686, "energy_above_hull_meV_per_atom": 58, "cohesive_energy_eV_per_atom": 4.65, "band_gap_eV": 0.0, "states_at_fermi_level_per_eV_per_atom": 0.29, "unenhanced_sommerfeld_coefficient_mJ_per_K2_per_mol_of_atoms": 0.68, "density_g_per_cm3": 4.7, "volume_Å3_per_atom": 26.0, "magnetic_order": "ferromagnetic", "kind_of_order_is_decided_in_this_method": false, "net_moment_μB_per_formula_unit": 11.0, "formation_energy_with_spin_orbit_eV_per_atom": -1.695, "band_gap_with_spin_orbit_eV": 0.09, "dimensions_of_bonding": 3, "is_polar": false, "nearest_neighbours_Å": {"V–S": 2.51, "Pu–S": 2.7, "K–S": 3.14}, "neighbours": {"K": "6 S (2 at 3.14, 2 at 3.16 and 2 at 3.23 Å)", "Pu": "6 S (2 at 2.70, 2 at 2.72 and 2 at 2.73 Å) [PuS₆ octahedron, angles 80 to 97°]", "V": "6 S (2 at 2.51 and 4 at 2.53 Å) [VS₆ octahedron]", "S1": "1 V at 2.51 Å, 2 Pu at 2.73 Å and 2 K at 3.14 Å", "S2": "1 V at 2.53 Å, 2 Pu at 2.70 and 2.72 Å and 2 K at 3.16 and 3.23 Å"}, "shortest_distances_of_other_pairs_Å": {"Pu–Pu": 3.78, "Pu–V": 3.79, "K–K": 3.84}, "lowest_mixture_of_other_formulas": [{"formula": "Pu2S3", "space_group": "Pnma", "share_of_atoms": 0.364, "formation_energy_eV_per_atom": -2.157, "structure_is_by_analogy": true}, {"formula": "K3VS4", "space_group": "Pnma", "share_of_atoms": 0.364, "formation_energy_eV_per_atom": -1.392, "structure_is_from": "the Materials Project"}, {"formula": "KPuS2", "space_group": "R-3m", "share_of_atoms": 0.145, "formation_energy_eV_per_atom": -1.972, "structure_is_by_analogy": true}, {"formula": "KV5S8", "space_group": "Cm", "share_of_atoms": 0.127, "formation_energy_eV_per_atom": -1.312, "structure_is_from": "our own calculations"}], "energy_above_that_mixture_meV_per_atom": 58}, "structure": {"cell": {"a": 6.81, "b": 11.36, "c": 7.713, "beta": 106.54}, "sites": [["K", "4g", 0, 0.1716, 0], ["Pu", "4h", 0, 0.3336, 0.5], ["V", "2c", 0, 0, 0.5], ["S", "4i", 0.2395, 0, 0.306], ["S", "8j", 0.2232, 0.1569, 0.693]], "relaxed_in": "r²SCAN+rVV10", "before_relaxation": {"source": "a calculated one from the Alexandria database", "space_group": "C2/m", "cell": {"a": 6.712, "b": 11.474, "c": 7.85, "beta": 106.81}, "sites": [["K", "4g", 0, 0.1702, 0], ["Pu", "4h", 0, 0.3335, 0.5], ["V", "2c", 0, 0, 0.5], ["S", "4i", 0.242, 0, 0.3117], ["S", "8j", 0.2201, 0.1553, 0.6895]]}}, "notes_on_the_results": {"notes": ["The states at the Fermi level are averaged over about 0.1 eV. Its bands overlap so little that this average may be what gives it most of them, so they and the Sommerfeld coefficient are only rough.", "Through its 6 S, Pu shares edges with 3 Pu and 3 V. Through its 6 S, V shares edges with 6 Pu. That count leaves out K.", "The formation energy is relative to bcc K, distorted δ-Pu (not its usual form, antiferromagnetic in r²SCAN+rVV10, unlike the real metal), bcc V and orthorhombic S₈.", "The magnetic order is undecided, since the lowest states are too close to rank with confidence.", "Any gap is under 0.05 eV, as the valence and conduction bands touch or nearly do. They are at most 0.04 eV apart. r²SCAN puts the filled 5f levels of plutonium too high and the empty ones too low, which can close a gap, and then makes its magnetic order unreliable."]}, "run_times": {"relaxation_and_ground_state": ["The learned potential PET-OMat, first guess at the structure, which DFT may not use (11 atoms): 8 s on 4 vCPUs (AMD EPYC).", "r²SCAN+rVV10 single point (11 atoms, 32 k-points, spin-polarised): 2.4 min on 4 vCPUs (Intel Xeon).", "r²SCAN+rVV10 single point, 20 runs (spin-polarised): from 14 s (11 atoms, 108 k-points, light settings) to 6.2 min (22 atoms, 72 k-points, light settings) on 16 vCPUs, summing to 29 min.", "r²SCAN+rVV10 relaxation, 2 runs (11 atoms, spin-polarised): 1.8 min (180 k-points, 2 steps) and 3.6 min (63 k-points, 8 steps) on 16 vCPUs (Intel Xeon).", "r²SCAN+rVV10 single point with band energies, 3 runs (11 atoms, 360 k-points, spin-polarised): from 49 s (bands at 10 k-points) to 2.8 min (bands at 228 k-points) on 16 vCPUs, summing to 6.0 min.", "r²SCAN+rVV10 single point with density of states (11 atoms, 63 k-points, 504-point k-mesh for the density of states, spin-polarised): 24 s on 16 vCPUs (AMD EPYC).", "r²SCAN+rVV10+SOC single point with density of states (11 atoms, 63 k-points, 504-point k-mesh for the density of states): 5.8 min on 16 vCPUs (Intel Xeon).", "r²SCAN+rVV10+SOC single point with band energies, 2 runs (11 atoms, 63 k-points): 2.9 min (with a search for the band edges over many further k-points) and 3.5 min (bands at 15 k-points) on 16 vCPUs.", "Together these used 14 vCPU-hours."]}}